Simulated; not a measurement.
{"formula": "CaSc5Zn6", "space_group": "Immm", "property": "Bader charges", "method": {"name": "r²SCAN, with Bader's analysis of the density", "program": "our DFT code", "known_error": "In our tests on over 100 crystals, our DFT code's and VASP's mean charges of an element differed by 0.01 e in the median, and by about 0.3 e at most, in perchlorates, where our DFT code's match a calculation with all the electrons."}, "notes": ["Sites are numbered by element in the order of the structure's list, and are given only where an element's atoms differ by 0.05 e or more.", "A Bader charge is not an oxidation state: in a salt it's usually smaller, and in an alloy it also counts how the atoms share the space.", "Our own script averages the atoms' charges, and gives any maximum of the density on a bond between two like atoms of a non-metal or metalloid to those atoms.", "Electrons between the atoms, as in an electride, count as an atom's unless the density has a maximum there."], "values": {"mean_charges_e": {"Ca": 1.27, "Sc": 1.44, "Zn": -1.41}, "charges_of_unlike_sites_e": {"Zn1": -1.48, "Zn2": -1.38}, "mean_basin_volumes_Å3": {"Ca": 13.6, "Sc": 12.7, "Zn": 25.6}}, "structure": {"cell": {"a": 4.791, "b": 6.714, "c": 14.331}, "sites": [["Ca", "2a", 0, 0, 0], ["Sc", "2d", 0.5, 0, 0.5], ["Sc", "4i", 0, 0, 0.3294], ["Sc", "4j", 0.5, 0, 0.1604], ["Zn", "4h", 0, 0.2195, 0.5], ["Zn", "8l", 0, 0.2657, 0.1728]], "relaxed_in": "r²SCAN", "starting_structure": "a calculated one from the Alexandria database"}, "ground_state": {"method": "r²SCAN", "program": "our DFT code", "energy_above_hull_meV_per_atom": 25, "magnetic_order": "none"}, "run_times": {"this_property": ["Our DFT code, r²SCAN single point with Bader charges (12 atoms, 432 k-points): 14 s on 16 vCPUs (AMD EPYC)."]}}